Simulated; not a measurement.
{"formula": "CaIrPtSi2", "space_group": "I-4m2", "property": "relaxed structure and formation energy", "method": {"name": "r²SCAN", "program": "our DFT code", "known_error": "On alloys and other crystals with few anions or none in our tests, it missed measured formation enthalpies by 0.05 eV per atom and volumes by 1.5% on average. Its competing phases and elements may have used any of our builds. Put on one zero, their energies agreed within 0.13 meV per atom in nine of ten, but about one magnetic run in fifty ended in another state."}, "notes": ["A learned potential took the relaxation's first steps, and DFT finished it. No distortion of lower symmetry was looked for, except any that an order of spins or orbitals brings, so the crystal may be unstable against one.", "The values with spin–orbit coupling rest on a further run, with no atom moved. All the others leave it out. In our tests on six compounds, our DFT code and VASP differed by 0.01 eV per atom on average in the coupling's effect on the formation energy.", "The hull is built from a list of measured and predicted phases of these elements, in the same method. Most of those were relaxed by a learned potential and then loosely by DFT, which in a few left the potential's cell as it was.", "In our tests the cohesive energies of 22 transition metals missed by 0.4 eV per atom on average, and a compound carries its elements' errors in proportion.", "The states at the Fermi level are averaged over about 0.1 eV.", "The formation energy is relative to fcc Ca, fcc Ir, fcc Pt and diamond Si."], "structure": {"cell": {"a": 4.052, "c": 10.214}, "sites": [["Ca", "2a", 0, 0, 0], ["Ir", "2c", 0, 0.5, 0.25], ["Pt", "2d", 0, 0.5, 0.75], ["Si", "4e", 0, 0, 0.3802]], "relaxed_in": "r²SCAN", "before_relaxation": {"source": "a calculated one from the Alexandria database", "space_group": "I-4m2", "cell": {"a": 4.085, "c": 10.236}, "sites": [["Ca", "2a", 0, 0, 0], ["Ir", "2c", 0, 0.5, 0.25], ["Pt", "2d", 0, 0.5, 0.75], ["Si", "4e", 0, 0, 0.3808]]}}, "values": {"formation_energy_eV_per_atom": -0.976, "energy_above_hull_meV_per_atom": 56, "cohesive_energy_eV_per_atom": 5.82, "band_gap_eV": 0.0, "states_at_fermi_level_per_eV_per_atom": 0.33, "unenhanced_sommerfeld_coefficient_mJ_per_K2_per_mol_of_atoms": 0.78, "density_g_per_cm3": 9.58, "volume_Å3_per_atom": 16.77, "magnetic_order": "none", "formation_energy_with_spin_orbit_eV_per_atom": -0.959, "band_gap_with_spin_orbit_eV": 0.0, "states_at_fermi_level_with_spin_orbit_per_eV_per_atom": 0.33, "dimensions_of_bonding": 3, "is_polar": false, "nearest_neighbours_Å": {"Ir–Si": 2.42, "Pt–Si": 2.42, "Ca–Si": 3.12}, "neighbours": {"Ca": "8 Si at 3.12 Å, 4 Ir at 3.26 Å and 4 Pt at 3.26 Å", "Ir": "4 Si at 2.42 Å, 4 Pt at 2.87 Å and 4 Ca at 3.26 Å", "Pt": "4 Si at 2.42 Å, 4 Ir at 2.87 Å and 4 Ca at 3.26 Å", "Si": "2 Ir at 2.42 Å, 2 Pt at 2.42 Å, 1 Si at 2.45 Å and 4 Ca at 3.12 Å"}, "lowest_mixture_of_other_formulas": [{"formula": "Ca2IrPt3Si4", "space_group": "P-4m2", "share_of_atoms": 0.667, "formation_energy_eV_per_atom": -1.023, "structure_is_from": "Alexandria"}, {"formula": "CaIr2Si2", "space_group": "I4/mmm", "share_of_atoms": 0.333, "formation_energy_eV_per_atom": -1.022, "structure_is_by_analogy": true}], "energy_above_that_mixture_meV_per_atom": 46}, "notes_on_the_results": {"notes": ["The crystal lies 56 meV per atom above another structure of this formula, one built by analogy with a form of YIrPtSi₂, in space group P4/nmm. That structure has a formation energy of −1.032 eV per atom and 17.0 Å³ per atom, and is listed with 10 atoms in its primitive cell. On its own mesh of k-points, that structure's gap is zero in r²SCAN.", "No lower state came from starting with parallel or opposed spins."]}, "run_times": {"relaxation_and_ground_state": ["The learned potential PET-MAD, first guess at the structure, which DFT may not use (5 atoms): 13 s on 4 vCPUs (AMD EPYC).", "Our DFT code, r²SCAN single point, 10 runs: from 7 s (5 atoms, 400 k-points, light settings) to 37 s (10 atoms, 200 k-points, spin-polarised, light settings) on 4 vCPUs (Intel Xeon), summing to 2.5 min.", "Our DFT code, r²SCAN single point (10 atoms, 288 k-points, spin-polarised, light settings): 10 s on 16 vCPUs (AMD EPYC).", "Our DFT code, r²SCAN relaxation (5 atoms, 512 k-points, 6 steps): 22 s on 4 vCPUs (Intel Xeon).", "Our DFT code, r²SCAN single point with band energies (5 atoms, 512 k-points, bands at 284 k-points): 33 s on 4 vCPUs (Intel Xeon).", "Our DFT code, r²SCAN single point with density of states (5 atoms, 243 k-points, 1,944-point k-mesh for the density of states): 21 s on 4 vCPUs (Intel Xeon).", "Our DFT code, r²SCAN+SOC single point with density of states (5 atoms, 243 k-points, 1,944-point k-mesh for the density of states): 16 s on 16 vCPUs (Intel Xeon).", "Together these used 23 vCPU-minutes."]}}